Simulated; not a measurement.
{"title": "On ScF₃(100) at its fivefold site, one Sc atom takes 2 HCOO in exchange for the surface's halide", "sort": "ligand exchange", "process": "A model of a step in thermal atomic layer etching. Materials and reagents are varied systematically, so this pair needn't be a known or workable etch.", "surface": "ScF₃(100) at its fivefold site. The reacting atom is one of the top Sc atoms, chosen for its low coordination. It starts with 5 F as neighbours, of which no F is terminal.", "notation": "Each energy is that of its equation's right side less the left, so it's negative where energy is released. What isn't in square brackets is a gas.", "series": [{"series": "On fluorides and fluorinated surfaces, a metal atom takes 2 HCOO in exchange for the surface's halide", "what_changes": "the surface", "here": "ScF₃(100) at its fivefold site"}, {"series": "On ScF₃(100) at its fivefold site, one Sc atom takes 2 of an anionic ligand in exchange for the surface's halide", "what_changes": "the ligand", "here": "HCOO"}, {"series": "On ScF₃(100) at its fivefold site, one Sc atom takes one HCOO after another", "what_changes": "their number", "here": 2}], "method": {"slab": "The slab was cut from the crystal, at r²SCAN+rVV10's lattice, as a stoichiometric and nonpolar one whose ending the learned potential PET-MAD chose. Both its sides were relaxed in r²SCAN+rVV10 before its lowest atoms were held. For this record DFT relaxed all but the 35 held atoms of the slab's 120 (Sc₃₀F₉₀), in a periodic cell of 12.72 by 12.72 Å at 90° (1.62 nm²) that is 32.5 Å high.", "dft": "Plane-wave PAW DFT in our DFT code, with a cutoff of 570 eV (around which the plane waves fade out), the Γ point alone, Gaussian smearing of 0.02 eV and a dipole correction. Each gas is one molecule in a box, at the same cutoff. Structures were converged on r²SCAN+rVV10's own forces, to 0.03 eV/Å unless a doubt says otherwise, by our optimiser, in which a learned potential only chooses the next point. Each energy is then a single point with a search for lower electronic states, magnetic ones included. The values in HSE06-D3(BJ), rev-vdW-DF2, RPBE and ωB97M-V are such single points on r²SCAN+rVV10's structures, and not those methods' own minima or saddles. RPBE has no dispersion term, so can put a state that dispersion binds, as it does a large adsorbed molecule, far too high.", "search": "Each changed surface was searched with the potential PET-MAD-S 1.6, learned from r²SCAN without spin, with D3(BJ) added, in 144 to 528 relaxations from random starts, short hot dynamics, ligands placed anew and hops of anions. Only forms in which every ligand is whole and bonded to the reacting atom, and no other metal atom has moved by over 1.6 Å, were counted. Those counts include a deeper search, from new starts and with more moves of anions, for the surface with 2 HCOO on its Sc atom and 2 F fewer and the surface without its Sc atom and 3 F. The vacancy was also searched without the limit on moves. More starts were then made from these states' forms and their relatives' (with other ligands, or more or fewer, on this slab or a like one), and most were first relaxed and ranked with a second learned potential. Such a start led DFT to the given form of [the surface with 2 HCOO on its Sc atom and 2 F fewer], [the surface without its Sc atom and 3 F] and [the surface without its Sc atom and 3 F, with its other metal atoms free to change sites]. This record's counts and times leave out that ranking, and the starts that weren't kept. Molecules' shapes and spins were searched with the learned potential OrbMol-v2. DFT relaxed the lowest one or few of each, and its own lowest is given. A lower form may exist.", "crystal": "The bulk crystal is ScF₃ in the space group Pm-3m, relaxed in r²SCAN+rVV10, with a 5×5×5 mesh of k-points."}, "known_errors": ["This sort missed our check against the temperatures at which chlorosilanes and TiCl₄ begin to etch fluoride powders, which tests only an order. Over 17 cases, the energy of an atom's whole removal from one flat face in r²SCAN+rVV10 put 28 of 38 like pairs (74%) in the measured order, where the mark was 75% and chance gives 50%. Those cases rest on seven slabs, and no other ligand or sort of surface was tested.", "A search with twice the effort and another seed led DFT to a form of one of the changed surfaces over 0.1 eV lower in 11 of 46 repeated cases (by up to 1.33 eV). Those repeats were made without any deeper search. On halides, slabs with 1.5 to 2.1 times the atoms changed 12 cases' energies by 0.076 eV on average (2.1% of their mean size), and by at most 0.22. VASP, on the same structures and where it found the same total moments, changed 26 cases' energies by 0.035 eV on average (1.3% of their mean size), and by at most 0.18. A finer k-mesh changed 24 cases' energies by 0.007 eV on average (0.2% of their mean size), and by at most 0.08.", "With two or more ligands on the atom, one search alone can miss a far lower form. ", "Molecules and crystals passed our check of the changes between like cases, against measured or tabulated enthalpies, which include the vibrations that these energies lack. r²SCAN+rVV10's mean errors, with their shares of the enthalpies' mean size, were 0.17 eV (5%) for 19 sublimations of halides, 0.10 eV (9%) for 13 gaseous dimers and adducts, 0.31 eV (33%) for 9 gas reactions that each exchange two to four F for Cl (half of it from InF₃ alone) and 0.33 eV (35%) for 4 reactions that form gaseous acetylacetonates. In the first two groups its values mostly lie above the enthalpies. On r²SCAN+rVV10's structures the four shares were 4, 8, 50 and 52% in HSE06-D3(BJ); 11, 10, 39 and 46% in rev-vdW-DF2; 43, 42, 41 and 53% in RPBE; 4, 5, 35 and 24% in ωB97M-V.", "Energies are electronic ones, extrapolated to no smearing, with no zero-point, thermal or entropy terms and no spin–orbit coupling. They hold for this slab and coverage, and the slab's size wasn't varied for this case.", "These are differences between minima. No barrier was calculated, nor any decomposition of the ligands, and each gas is the one written molecule, though some would condense or form larger ones."], "doubts": ["Some of these results are doubtful; see the notes after them."], "values": [{"quantity": "energy to take up the last ligand from its acid", "definition": "[the surface with 1 HCOO on its Sc atom and 1 F fewer] + HCOOH → [the surface with 2 HCOO on its Sc atom and 2 F fewer] + HF", "eV": {"r²SCAN+rVV10": -0.26, "HSE06-D3(BJ)": -0.16, "rev-vdW-DF2": -0.09, "RPBE": 0.47, "ωB97M-V": -0.3}, "agreement": "The 4 methods with dispersion agree on the sign, and span 0.21 eV, or 81% of r²SCAN+rVV10's value. RPBE, without dispersion, has the opposite sign to r²SCAN+rVV10."}, {"quantity": "energy for the atom to leave with its ligands", "definition": "[the surface with 2 HCOO on its Sc atom and 2 F fewer] → [the surface without its Sc atom and 3 F] + ScF(HCOO)₂", "eV": {"r²SCAN+rVV10": 5.57, "HSE06-D3(BJ)": 5.96, "rev-vdW-DF2": 5.15, "RPBE": 4.24, "ωB97M-V": 5.73}, "agreement": "The 4 methods with dispersion agree on the sign, and span 0.81 eV, or 15% of r²SCAN+rVV10's value. RPBE, without dispersion, has the same sign as r²SCAN+rVV10."}, {"quantity": "energy for the atom to leave as its plain halide", "definition": "[the starting surface] → [the surface without its Sc atom and 3 F] + ScF₃", "eV": {"r²SCAN+rVV10": 5.04, "HSE06-D3(BJ)": 5.53, "rev-vdW-DF2": 4.78, "RPBE": 4.57, "ωB97M-V": 5.09}, "agreement": "The 4 methods with dispersion agree on the sign, and span 0.75 eV, or 15% of r²SCAN+rVV10's value. RPBE, without dispersion, has the same sign as r²SCAN+rVV10."}, {"quantity": "energy of the whole removal from this site", "definition": "[the starting surface] + 2 HCOOH → [the surface without its Sc atom and 3 F] + ScF(HCOO)₂ + 2 HF", "eV": {"r²SCAN+rVV10": 4.56, "HSE06-D3(BJ)": 5.06, "rev-vdW-DF2": 4.45, "RPBE": 4.48, "ωB97M-V": 4.61}, "agreement": "The 4 methods with dispersion agree on the sign, and span 0.61 eV, or 13% of r²SCAN+rVV10's value. RPBE, without dispersion, has the same sign as r²SCAN+rVV10."}, {"quantity": "energy of the vacancy's healing", "definition": "[the surface without its Sc atom and 3 F] → [the surface without its Sc atom and 3 F, with its other metal atoms free to change sites]", "eV": {"r²SCAN+rVV10": -0.47, "HSE06-D3(BJ)": -0.46, "rev-vdW-DF2": -0.44, "ωB97M-V": -0.5}}, {"quantity": "energy of the whole removal from the bulk crystal", "definition": "[one Sc atom's share of the bulk crystal] + 2 HCOOH → ScF(HCOO)₂ + 2 HF", "eV": {"r²SCAN+rVV10": 3.29, "HSE06-D3(BJ)": 3.23, "rev-vdW-DF2": 2.94, "RPBE": 2.39, "ωB97M-V": 3.31}, "agreement": "The 4 methods with dispersion agree on the sign, and span 0.37 eV, or 11% of r²SCAN+rVV10's value. RPBE, without dispersion, has the same sign as r²SCAN+rVV10."}], "notes": ["In the search for the surface with 2 HCOO on its Sc atom and 2 F fewer, the learned potential met a form 0.47 eV below the given one, in which a ligand was no longer bonded to the reacting atom, and which DFT didn't calculate. That form was passed over, so the state may be metastable.", "The energies of leaving and removal are to the vacancy at the atom's own site. Adding the energy of healing gives them once its neighbours have moved. The healed form includes a wider rearrangement of the slab."], "states": {"about": "All of these are r²SCAN+rVV10's, unless a key names another method. An atom's number is its place in the cell, and a bonded neighbour is any atom within about 1.3 times the sum of the covalent radii. A slab's gap and edges are those of the whole thin slab at its k-points, surface states and underside included, so they aren't the material's own. Where a molecule has no bound empty level, its LUMO is a state of its box. The dipole is the whole cell's, and is positive where its positive end is on top. Numbers differ from state to state. Positions are those of the reacting atom, its ligands and their bonded neighbours, or of the atoms around a vacancy, with the vacuum along +z.", "each": [{"state": "the starting surface", "formula": "Sc₃₀F₉₀", "bonded_neighbours_Å": {"Sc23": "F70 1.92, F97 1.98, F98 1.99, F99 1.99, F92 1.99"}, "bonds_that_tie_it_to_the_surface_Å": {"Sc23": [1.92, 1.98, 1.99, 1.99, 1.99]}, "bader_charges_e": {"Sc23": 2.27}, "gap_eV": {"r²SCAN+rVV10": 5.96, "HSE06-D3(BJ)": 7.66}, "band_edges_from_the_vacuum_eV": {"r²SCAN+rVV10": {"highest_filled": -10.08, "lowest_empty": -4.12}, "HSE06-D3(BJ)": {"highest_filled": -11.18, "lowest_empty": -3.52}}, "dipole_e_Å": 0.01, "positions_Å": "Sc23 8.91 1.27 15.91; F70 8.82 1.41 13.99; F92 10.78 0.63 16.08; F97 9.55 3.12 16.28; F98 7.06 1.87 16.30; F99 8.31 -0.61 16.11"}, {"state": "the surface with 1 HCOO on its Sc atom and 1 F fewer", "formula": "Sc₃₀CHO₂F₈₉", "other_starts_relaxed_by_dft_lie_higher_by_eV": [0.12], "bonded_neighbours_Å": {"Sc23": "F70 2.01, F97 2.01, F99 2.01, F98 2.02, F92 2.07, O122 2.09"}, "bonds_that_tie_it_to_the_surface_Å": {"Sc23": [2.01, 2.01, 2.01, 2.02, 2.07]}, "ligands'_bonds_to_metal_atoms_Å": ["HCOO: O120–Sc30 2.05, O122–Sc23 2.09"], "rise_from_its_starting_place_Å": 0.06, "bader_charges_e": {"Sc23": 2.28, "O120": -1.27, "O122": -1.26, "sum over the ligands": -0.69}, "gap_eV": {"r²SCAN+rVV10": 5.22, "HSE06-D3(BJ)": 6.77}, "dipole_e_Å": 0.48}, {"state": "the surface with 2 HCOO on its Sc atom and 2 F fewer", "formula": "Sc₃₀C₂H₂O₄F₈₈", "other_starts_relaxed_by_dft_lie_higher_by_eV": [0.09, 0.4, 0.46, 0.54, 0.55, 0.59, 0.61], "bonded_neighbours_Å": {"Sc23": "F70 1.99, F97 2.01, F98 2.01, F92 2.04, O121 2.11, O125 2.12"}, "bonds_that_tie_it_to_the_surface_Å": {"Sc23": [1.99, 2.01, 2.01, 2.04]}, "ligands'_bonds_to_metal_atoms_Å": ["HCOO: O119–Sc30 2.05, O121–Sc23 2.11", "HCOO: O123–Sc26 2.14, O125–Sc23 2.12"], "rise_from_its_starting_place_Å": 0.03, "bader_charges_e": {"Sc23": 2.26, "O119": -1.27, "O121": -1.27, "O123": -1.25, "O125": -1.29, "sum over the ligands": -1.43}, "gap_eV": {"r²SCAN+rVV10": 5.35, "HSE06-D3(BJ)": 6.9}, "band_edges_from_the_vacuum_eV": {"r²SCAN+rVV10": {"highest_filled": -8.58, "lowest_empty": -3.22}, "HSE06-D3(BJ)": {"highest_filled": -9.53, "lowest_empty": -2.63}}, "dipole_e_Å": 0.82, "positions_Å": "Sc23 9.10 1.21 15.94; Sc26 4.61 2.75 16.09; Sc30 12.75 0.01 16.13; F70 8.68 1.41 14.00; F92 10.96 0.57 15.41; F97 9.72 3.12 16.00; F98 8.40 -0.68 15.92; O119 11.97 0.41 17.98; C120 10.87 0.73 18.52; O121 9.80 0.98 17.91; H122 10.86 0.80 19.61; O123 5.56 2.44 17.98; C124 6.73 2.03 17.81; O125 7.21 1.84 16.65; H126 7.36 1.83 18.68"}, {"state": "HCOOH", "formula": "CH₂O₂", "bonded_neighbours_Å": {"H1": "O2 0.97"}, "bader_charges_e": {"H1": 0.59, "O4": -1.21}}, {"state": "HF", "formula": "HF", "bonded_neighbours_Å": {"H1": "F2 0.92"}, "bader_charges_e": {"H1": 0.72, "F2": -0.72}}, {"state": "the surface without its Sc atom and 3 F", "formula": "Sc₂₉F₈₇", "other_starts_relaxed_by_dft_lie_higher_by_eV": [0.4, 0.5, 0.62, 0.79], "bonded_neighbours_Å": {"Sc13": "F39 1.91, F69 2.00, F68 2.00, F70 2.00, F61 2.01", "Sc25": "F100 1.99, F109 2.03, F77 2.04, F90 2.04, F99 2.08, F101 2.21", "Sc23": "F97 2.00, F108 2.01, F95 2.02, F71 2.03, F92 2.11, F96 2.16", "Sc24": "F74 1.98, F98 2.00, F94 2.00, F108 2.13, F97 2.13, F99 2.14", "Sc28": "F86 2.00, F105 2.01, F106 2.03, F89 2.04, F109 2.11, F100 2.14", "F95": "Sc23 2.02, Sc22 2.11", "F90": "Sc25 2.04, Sc29 2.09"}, "gap_eV": {"r²SCAN+rVV10": 5.6, "HSE06-D3(BJ)": 7.32}, "dipole_e_Å": 0.18, "positions_Å": "Sc13 8.92 1.25 11.89; Sc23 7.74 -3.77 15.88; Sc24 6.18 -6.68 15.83; Sc25 3.96 2.60 15.89; Sc28 1.01 4.07 15.81; F90 2.55 1.25 15.30; F95 9.05 -5.18 15.27"}, {"state": "ScF(HCOO)₂", "formula": "ScC₂H₂O₄F", "bonded_neighbours_Å": {"Sc1": "F2 1.82, O7 2.13, O5 2.13, O3 2.13, O9 2.13, C8 2.45, C4 2.45"}, "bader_charges_e": {"Sc1": 2.13, "F2": -0.7, "O3": -1.24, "O5": -1.24, "O7": -1.24, "O9": -1.24}, "homo_lumo_gap_eV": {"r²SCAN+rVV10": 5.8, "HSE06-D3(BJ)": 7.34}, "positions_Å": "Sc1 8.18 9.65 9.10; F2 8.59 10.39 10.72; O3 9.33 10.45 7.50; C4 8.31 11.11 7.14; O5 7.22 11.00 7.77; H6 8.37 11.78 6.27; O7 6.67 8.16 9.22; C8 7.57 7.28 9.10; O9 8.78 7.61 8.95; H10 7.30 6.21 9.12"}, {"state": "ScF₃", "formula": "ScF₃", "bonded_neighbours_Å": {"Sc1": "F3 1.84, F4 1.84, F2 1.84"}, "bader_charges_e": {"Sc1": 2.16, "F4": -0.72}}, {"state": "the surface without its Sc atom and 3 F, with its other metal atoms free to change sites", "formula": "Sc₂₉F₈₇", "other_starts_relaxed_by_dft_lie_higher_by_eV": [0.77, 0.79, 0.99, 1.0, 1.0, 1.1, 1.26], "bonded_neighbours_Å": {"Sc29": "F69 1.92, F96 1.96, F97 2.02, F91 2.02, F95 2.12", "F95": "Sc22 2.11, Sc29 2.12", "F69": "Sc29 1.92, Sc13 2.10", "F97": "Sc29 2.02, Sc23 2.17", "F96": "Sc29 1.96, Sc25 2.12", "F91": "Sc29 2.02, Sc26 2.12", "Sc26": "F81 1.95, F103 2.03, F104 2.04, F98 2.08, F109 2.09, F91 2.12", "Sc21": "F63 1.96, F105 2.04, F93 2.07, F107 2.10, F108 2.10, F92 2.10"}, "gap_eV": {"r²SCAN+rVV10": 5.53, "HSE06-D3(BJ)": 7.13}, "dipole_e_Å": 1.14}]}, "notes_on_the_results": {"doubts": ["In the surface without its Sc atom and 3 F, 3 atoms that lay over 6 Å from the site have moved by over 0.9 Å, so its energy includes a wider rearrangement, and may depend on the cell.", "Against the bulk crystal the vacancy costs 1.28 eV in r²SCAN+rVV10 but 1.83 in HSE06-D3(BJ), so its form may be peculiar to the former."]}, "run_times": ["r²SCAN+rVV10 relaxation in our DFT code, with the learned potential PET-MAD choosing the steps, 25 runs (116 to 126 atoms): 44 to 373 s each on 16 vCPUs (AMD EPYC, AMD EPYC 9755, Intel Xeon).", "r²SCAN+rVV10 single point in our DFT code, with a search for lower electronic states, 25 runs (116 to 126 atoms): 87 to 448 s each on 16 vCPUs (AMD EPYC, AMD EPYC 9755, Intel Xeon).", "search for low forms with the learned potential PET-MAD and D3(BJ), 5 runs (116 to 126 atoms): 1,313 to 3,871 s each on 16 vCPUs (AMD EPYC, Intel Xeon).", "search for low forms with the learned potential PET-MAD and D3(BJ), 3 runs (116 to 120 atoms): 1,536 to 3,007 s each on 32 vCPUs (AMD EPYC).", "rev-vdW-DF2 single point in our DFT code, with a search for lower electronic states, 5 runs (116 to 126 atoms): 55 to 152 s each on 16 vCPUs (AMD EPYC, AMD EPYC 9755).", "RPBE single point in our DFT code, with a search for lower electronic states, 5 runs (116 to 126 atoms): 38 to 130 s each on 16 vCPUs (AMD EPYC, AMD EPYC 9755).", "HSE06-D3(BJ) single point in our DFT code, with a search for lower electronic states, 4 runs (116 to 126 atoms): 18 to 24 s each on one H100.", "ωB97M-V single point in our DFT code, with a search for lower electronic states (120 atoms): 54 s on one H200.", "HSE06-D3(BJ) single point in our DFT code, with a search for lower electronic states (123 atoms): 33 s on one H200.", "ωB97M-V single point in our DFT code, with a search for lower electronic states, 4 runs (116 to 126 atoms): 52 to 80 s each on one H100.", "search for a molecule's low forms with the learned potential OrbMol-v2, 4 runs (2 to 10 atoms): 11 to 23 s each on 8 vCPUs (AMD EPYC).", "r²SCAN+rVV10 relaxation of a molecule in our DFT code, with the learned potential OrbMol-v2 choosing the steps, 4 runs (2 to 10 atoms): 12 to 43 s each on 16 vCPUs (AMD EPYC, Intel Xeon).", "r²SCAN+rVV10 single point of a molecule in our DFT code, with a search for lower electronic states, 4 runs (2 to 10 atoms): 32 to 106 s each on 8 vCPUs (AMD EPYC, Intel Xeon).", "rev-vdW-DF2 single point of a molecule in our DFT code, with a search for lower electronic states, 4 runs (2 to 10 atoms): 18 to 51 s each on 8 vCPUs (AMD EPYC, Intel Xeon).", "RPBE single point of a molecule in our DFT code, with a search for lower electronic states, 4 runs (2 to 10 atoms): 9 to 31 s each on 8 vCPUs (AMD EPYC, Intel Xeon).", "HSE06-D3(BJ) single point of a molecule in our DFT code, with a search for lower electronic states, 3 runs (2 to 5 atoms): 19 to 28 s each on 8 vCPUs (AMD EPYC).", "ωB97M-V single point of a molecule in our DFT code, with a search for lower electronic states, 3 runs (2 to 5 atoms): 60 to 72 s each on 8 vCPUs (AMD EPYC).", "HSE06-D3(BJ) single point of a molecule in our DFT code, with a search for lower electronic states (10 atoms): 43 s on 16 vCPUs (Intel Xeon).", "ωB97M-V single point of a molecule in our DFT code, with a search for lower electronic states (10 atoms): 246 s on 16 vCPUs (Intel Xeon).", "r²SCAN+rVV10 single point of the bulk crystal in our DFT code, with a search for lower electronic states (4 atoms): 5 s on 16 vCPUs (AMD EPYC).", "rev-vdW-DF2 single point of the bulk crystal in our DFT code, with a search for lower electronic states (4 atoms): 4 s on 16 vCPUs (AMD EPYC).", "RPBE single point of the bulk crystal in our DFT code, with a search for lower electronic states (4 atoms): 5 s on 16 vCPUs (AMD EPYC).", "HSE06-D3(BJ) single point of the bulk crystal in our DFT code, with a search for lower electronic states (4 atoms): 13 s on one H200.", "ωB97M-V single point of the bulk crystal in our DFT code, with a search for lower electronic states (4 atoms): 16 s on one H200."]}